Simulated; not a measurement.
{"formula": "Ni3MnSe6", "space_group": "R3", "property": "band gap", "method": {"name": "HSE06, without phonons or spin–orbit coupling", "program": "dft", "known_error": "In our tests HSE06 left no gap in two magnets that are measured to have one of about 1 eV or more."}, "notes": ["The calculation keeps the crystal's symmetry, so it could miss a gap that needs orbitals or charges to order, or atoms to pair.", "The remaining notes are on the crystal's structure and ground state.", "A non-collinear magnetic order, of which none was calculated, may be lower.", "Without a U, r²SCAN can turn an insulating sulfide or selenide with moments into a metal, as r²SCAN did GaV₄S₈ in our tests, though most such metals had no gap in HSE06 either.", "r²SCAN can give a metal moments that are too large, or that the real one lacks, and can choose the wrong order."], "caution": "The crystal's structure or ground state is in some doubt; see the notes after the results.", "values": {"band_gap_eV": 0.0}, "structure": {"cell": {"a": 6.207, "c": 16.355}, "sites": [["Ni", "3a", 0, 0, 0], ["Ni", "3a", 0, 0, 0.1917], ["Ni", "3a", 0, 0, 0.5013], ["Mn", "3a", 0, 0, 0.6912], ["Se", "9b", 0.0041, 0.6883, 0.5946], ["Se", "9b", 0.0092, 0.3092, 0.0964]], "relaxed_in": "r²SCAN", "starting_structure": "a calculated one from the Alexandria database"}, "ground_state": {"method": "r²SCAN", "program": "dft", "energy_above_hull_meV_per_atom": 81, "band_gap_eV": 0.0, "magnetic_order": "antiferromagnetic", "kind_of_order_is_decided_in_this_method": false}, "notes_on_the_results": {"notes": ["The remaining notes are on the crystal's structure and ground state.", "The magnetic order is undecided, since the lowest states are too close to rank with confidence.", "In its magnetic order, a distortion strains the crystal by up to 0.3% and shifts atoms by up to 0.03 Å, which is averaged out in the structure that is given."]}, "run_times": {"this_property": ["HSE06 single point with band energies, 2 runs (20 atoms, 60 k-points, bands at 16 k-points, spin-polarised): 9.2 to 12 min each on 32 vCPUs (Intel Xeon).", "PBEsol+U single point, 6 runs (20 atoms, 12 k-points, spin-polarised): 19 to 68 s each on 4 vCPUs (Intel Xeon), summing to 4.0 min.", "PBEsol+U search for the lowest filling of the orbitals (20 atoms, 12 k-points, spin-polarised, light settings): 7.0 min on 4 vCPUs (Intel Xeon).", "Together these used 12 vCPU-hours."]}}